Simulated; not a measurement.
{"formula": "Cs4K2BiP", "space_group": "P-6m2", "property": "relaxed structure and formation energy", "method": {"name": "r²SCAN+rVV10", "program": "dft"}, "notes": ["A learned potential took the relaxation's first steps, and DFT finished it. No distortion of lower symmetry was looked for, except any that an order of spins or orbitals brings, so the crystal may be unstable against one.", "The values with spin–orbit coupling rest on a further run, with no atom moved. All the others leave it out.", "The hull is built from a list of measured and predicted phases of these elements, in the same method. Most of those were relaxed by a learned potential and then loosely by DFT, which in a few left the potential's cell as it was.", "Without spin–orbit coupling, which lowers free atoms of Tl, Pb, Bi and Po, the cohesive energy is too high.", "A label such as Cs1 counts that element's sites, in the structure's order.", "Our list of phases has no other structure of this formula, so none was compared.", "Its two gaps alone don't show whether spin–orbit coupling has inverted the bands.", "Without spin–orbit coupling, the gap in r²SCAN+rVV10 of a compound of Pb, Bi or Po can be far wider than the real one, as it is in PbTe and Bi₂Te₃.", "With spin–orbit coupling a gap in r²SCAN+rVV10 is usually too narrow, unless the bands are inverted, so it needn't be nearer the real one than the gap without."], "caution": "Some of these results are doubtful; see the notes after them.", "values": {"formation_energy_eV_per_atom": -0.43, "energy_above_hull_meV_per_atom": 25, "cohesive_energy_eV_per_atom": 1.81, "band_gap_eV": 0.33, "gap_is_direct": false, "least_direct_gap_eV": 0.5, "density_g_per_cm3": 3.82, "volume_Å3_per_atom": 46.12, "magnetic_order": "none", "formation_energy_with_spin_orbit_eV_per_atom": -0.428, "band_gap_with_spin_orbit_eV": 0.14, "least_direct_gap_with_spin_orbit_eV": 0.23, "dimensions_of_bonding": 3, "is_polar": false, "nearest_neighbours_Å": {"K–Bi": 3.49, "K–P": 3.49, "Cs–Cs": 3.7, "Cs–P": 3.77}, "neighbours": {"Cs1": "4 Cs (1 at 3.70 and 3 at 3.98 Å), 3 K at 3.95 Å, 3 P at 3.95 Å and 1 Bi at 3.99 Å", "Cs2": "1 P at 3.77 Å, 3 Cs at 3.98 Å, 3 K at 4.05 Å and 3 Bi at 4.05 Å", "K1": "3 Bi at 3.49 Å and 6 Cs at 4.05 Å", "K2": "3 P at 3.49 Å and 6 Cs at 3.95 Å", "Bi": "3 K at 3.49 Å and 8 Cs (2 at 3.99 and 6 at 4.05 Å)", "P": "3 K at 3.49 Å and 8 Cs (2 at 3.77 and 6 at 3.95 Å)"}, "lowest_mixture_of_other_formulas": [{"formula": "Cs2KP", "space_group": "P6_3/mmc", "share_of_atoms": 0.5, "formation_energy_eV_per_atom": -0.364, "structure_is_by_analogy": true}, {"formula": "Cs3Bi", "space_group": "Fm-3m", "share_of_atoms": 0.25, "formation_energy_eV_per_atom": -0.538, "structure_is_from": "the Materials Project"}, {"formula": "CsK2Bi", "space_group": "Fm-3m", "share_of_atoms": 0.25, "formation_energy_eV_per_atom": -0.552, "structure_is_from": "the Materials Project"}], "energy_above_that_mixture_meV_per_atom": 25}, "structure": {"cell": {"a": 6.042, "c": 11.669}, "sites": [["Cs", "2g", 0, 0, 0.3417], ["Cs", "2h", "1/3", "2/3", 0.1767], ["K", "1e", "2/3", "1/3", 0], ["K", "1f", "2/3", "1/3", 0.5], ["Bi", "1a", 0, 0, 0], ["P", "1d", "1/3", "2/3", 0.5]], "relaxed_in": "r²SCAN+rVV10", "before_relaxation": {"source": "a calculated one from the Open Quantum Materials Database", "space_group": "P-6m2", "cell": {"a": 6.163, "c": 11.931}, "sites": [["Cs", "2g", 0, 0, 0.3414], ["Cs", "2h", "1/3", "2/3", 0.1766], ["K", "1e", "2/3", "1/3", 0], ["K", "1f", "2/3", "1/3", 0.5], ["Bi", "1a", 0, 0, 0], ["P", "1d", "1/3", "2/3", 0.5]]}}, "notes_on_the_results": {"notes": ["With a gap as narrow as this crystal's, r²SCAN+rVV10 can put the wrong valley lowest, as it does in Ge.", "The formation energy is relative to bcc Cs, bcc K, rhombohedral Bi and black P (measured enthalpies usually start from red P or else from white P, which lies higher).", "No moments survive from a start with parallel spins.", "The band gap is indirect, from M to Γ. The least direct gap lies at Γ."], "on_the_method": {"known_error": "On compounds with a large volume per atom in our tests, it missed measured formation enthalpies by 0.06 eV per atom and volumes by 1.7% on average. Its competing phases and elements may have used any of our builds. Put on one zero, their energies agreed within 0.13 meV per atom in nine of ten, but about one magnetic run in fifty ended in another state."}}, "run_times": {"relaxation_and_ground_state": ["The learned potential PET-MAD, first guess at the structure, which DFT may not use (8 atoms): 14 s on 4 vCPUs (AMD EPYC).", "r²SCAN+rVV10 single point, 4 runs (8 atoms): from 9 s (48 k-points) to 15 s (32 k-points, spin-polarised) on 4 vCPUs (Intel Xeon), summing to 46 s.", "r²SCAN+rVV10 relaxation (8 atoms, 75 k-points, 6 steps): 26 s on 4 vCPUs (Intel Xeon).", "r²SCAN+rVV10 relaxation (8 atoms, 144 k-points, 2 steps): 9 s on 16 vCPUs (Intel Xeon).", "r²SCAN+rVV10 single point with band energies (8 atoms, 75 k-points, bands at 56 k-points): 6 s on 16 vCPUs (AMD EPYC).", "r²SCAN+rVV10 single point with band energies (8 atoms, 75 k-points, bands at 18 k-points): 15 s on 4 vCPUs (Intel Xeon).", "r²SCAN+rVV10+SOC single point with band energies, 2 runs (8 atoms, 48 k-points): 14 s (bands at 10 k-points) and 14 s (with a search for the band edges over many further k-points) on 16 vCPUs (Intel Xeon).", "Together these used 18 vCPU-minutes."]}}